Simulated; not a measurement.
{"formula": "Mg2CuGa3", "space_group": "Pmm2", "property": "plasma frequency and Fermi velocity", "method": {"name": "r²SCAN", "program": "The DFT code and BoltzTraP2 26.3.1", "known_error": "In our tests on 28 metals, its plasma frequencies missed the measured ones by 13% in the median and were mostly too high, most of all in the magnets Fe and FeSn, at 1.7 and 2.6 times the measured."}, "notes": ["BoltzTraP2 interpolated the bands from 2250 irreducible k-points. The sums over the Fermi surface are at 300 K, without spin–orbit coupling. The plasma frequency is Drude's, unscreened. All electrons are taken to have one mean free path λ, which isn't calculated. Correlations that make electrons heavier are left out."], "values": {"plasma_frequency_eV": 7.38, "rms_fermi_velocity_1e5_m_per_s": 11.2, "resistivity_times_mean_free_path_1e-16_ohm_m2": 10.9, "lowest_plasma_frequency_eV": 5.46, "highest_plasma_frequency_eV": 9.82, "resistivity_times_mean_free_path_along_best_axis_1e-16_ohm_m2": 7.09, "resistivity_times_mean_free_path_along_worst_axis_1e-16_ohm_m2": 16.8}, "structure": {"cell": {"a": 3.258, "b": 4.245, "c": 7.436}, "sites": [["Mg", "1a", 0, 0, 0], ["Mg", "1b", 0, 0.5, 0.462], ["Cu", "1c", 0.5, 0, 0.3104], ["Ga", "1c", 0.5, 0, 0.6343], ["Ga", "1d", 0.5, 0.5, 0.1516], ["Ga", "1d", 0.5, 0.5, 0.8132]], "relaxed_in": "r²SCAN", "starting_structure": "a calculated one from the Alexandria database"}, "ground_state": {"method": "r²SCAN", "program": "dft", "energy_above_hull_meV_per_atom": 56, "magnetic_order": "none"}, "notes_on_the_results": {"notes": ["The plasma frequency is 9.82 eV along a, 6.10 along b and 5.46 along c, with a root mean square of 7.38. On their own k-mesh, these sums have 0.29 states per eV and atom at the Fermi level.", "The resistivity times λ is 7.09 × 10⁻¹⁶ Ω m² along a, 13.4 along b and 16.8 along c, with a harmonic mean of 10.9."]}, "run_times": {"this_property": ["r²SCAN single point with band energies (6 atoms, 432 k-points, bands at 135 k-points): 15 s on 4 vCPUs (AMD EPYC).", "r²SCAN single point with band energies, 6 runs (6 atoms, 432 k-points): from 9 s (bands at 336 k-points) to 28 s (bands at 2,250 k-points) on 16 vCPUs (AMD EPYC), summing to 83 s.", "BoltzTraP2, band interpolation and Boltzmann transport, 4 runs (6 atoms, 6 bands): from 12 s (135 irreducible k-points) to 34 s (2,250 irreducible k-points) on 4 vCPUs (AMD EPYC), summing to 73 s.", "Together these used 28 vCPU-minutes."]}}